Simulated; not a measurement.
{"formula": "C15H13N3", "space_group": "P2_1", "property": "spin–orbit splittings at the band edges", "method": {"name": "r²SCAN with spin–orbit coupling", "program": "dft", "known_error": "In our tests on 11 semiconductors with no atom heavier than tellurium, r²SCAN's split-off energies were typically 5% under the measured ones (in Carrier and Wei, arXiv:cond-mat/0403409), while its gaps are usually too narrow, and its spin splittings have had only one test against measurement (Sakano et al., arXiv:1205.3005)."}, "notes": ["The bands, and so the gap, were made self-consistent with spin–orbit coupling, with no atom moved.", "Coordinates of k are in the reciprocal axes of the conventional cell.", "The remaining notes are on the crystal's structure and ground state.", "In a crystal of molecules, the gap in r²SCAN+rVV10 was typically 35 to 45% narrower than by G₀W₀ in our tests."], "structure": {"cell": {"a": 7.809, "b": 5.607, "c": 13.466, "beta": 99.9}, "sites": [["C", "2a", 0.0251, 0, 0.323], ["C", "2a", 0.052, 0.9266, 0.589], ["C", "2a", 0.1141, 0.3869, 0.3905], ["C", "2a", 0.1528, 0.1733, 0.3466], ["C", "2a", 0.1408, 0.5393, 0.6562], ["C", "2a", 0.1537, 0.9604, 0.9808], ["C", "2a", 0.1668, 0.8062, 0.9014], ["C", "2a", 0.1802, 0.7526, 0.6121], ["C", "2a", 0.2332, 0.9041, 0.0784], ["C", "2a", 0.2605, 0.5948, 0.9205], ["C", "2a", 0.3285, 0.6927, 0.0978], ["C", "2a", 0.3416, 0.5389, 0.0176], ["C", "2a", 0.3602, 0.797, 0.5901], ["C", "2a", 0.4124, 0.631, 0.1998], ["C", "2a", 0.4879, 0.4184, 0.2366], ["H", "2a", 0.0558, 0.8341, 0.2885], ["H", "2a", 0.0819, 0.0919, 0.5538], ["H", "2a", 0.0795, 0.1241, 0.9671], ["H", "2a", 0.1036, 0.8491, 0.8253], ["H", "2a", 0.2139, 0.522, 0.4094], ["H", "2a", 0.2198, 1.0228, 0.1402], ["H", "2a", 0.2404, 0.4035, 0.6728], ["H", "2a", 0.2813, 0.138, 0.3303], ["H", "2a", 0.2705, 0.4722, 0.8595], ["H", "2a", 0.3569, 0.8834, 0.5172], ["H", "2a", 0.4162, 0.3753, 0.0309], ["H", "2a", 0.4325, 0.6302, 0.5911], ["H", "2a", 0.4957, 0.7478, 0.7973], ["N", "2a", 0.4272, 0.7868, 0.2785], ["N", "2a", 0.4574, 0.9583, 0.6645], ["N", "2a", 0.4941, 0.1821, 0.6395]], "relaxed_in": "r²SCAN+rVV10", "starting_structure": "a measured one from the Crystallography Open Database"}, "values": {"r²SCAN_gap_without_the_coupling_eV": 3.8, "r²SCAN_gap_with_the_coupling_eV": 3.8, "valence_top_at": "zone-boundary point k = (0.5, 0, −0.5)", "conduction_bottom_at": "Γ", "valence_spin_splitting_meV": 0, "valence_spin_splitting_coefficient_α_eV_Å": "under 0.05", "conduction_spin_splitting_meV": 0, "conduction_spin_splitting_coefficient_α_eV_Å": "under 0.05"}, "ground_state": {"method": "r²SCAN+rVV10", "program": "dft", "energy_above_hull_meV_per_atom": 213, "magnetic_order": "none"}, "notes_on_the_results": {"notes": ["Without the coupling, neither edge is a threefold level that lies clear of the other bands, so no split-off energy is given.", "Spins at the valence edge: the band's two branches lie within 1 meV of each other. Near the zone-boundary point k = (0.5, 0, −0.5) they have no splitting that is linear in k, or one with a coefficient under 0.05 eV Å.", "Spins at the conduction edge: the band's two branches lie within 1 meV of each other. Near Γ they have no splitting that is linear in k, or one with a coefficient under 0.05 eV Å.", "The remaining notes are on the crystal's structure and ground state.", "Its volume ends 7% smaller than in the measured structure from which it began. The calculation leaves out thermal and zero-point expansion."]}, "run_times": {"this_property": ["r²SCAN single point, 2 runs (62 atoms): 12 s (18 k-points) and 30 s (72 k-points) on 16 vCPUs (Intel Xeon).", "r²SCAN single point with band energies, 4 runs (62 atoms, 18 k-points): from 20 s (bands at 17 k-points) to 63 s (bands at 55 k-points) on 16 vCPUs (Intel Xeon), summing to 2.2 min.", "r²SCAN+SOC single point with band energies (62 atoms, 18 k-points, with a search for the band edges over many further k-points): 2.3 min on 16 vCPUs (Intel Xeon).", "Together these used 83 vCPU-minutes."]}}